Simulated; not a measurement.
{"series": "Ions by the loss of OH from GeF₃₋ₙ(OH)ₙ, in the gas", "what_changes": "the number of F ligands that OH replaces, n", "about": "These values are gathered from the members' own records, and the series may have further members that aren't given here. A pair of members is compared in the methods that have both. The methods disagree on it if two put it in opposite orders, each by more than any stated margin, and it's otherwise too close to tell if one is within that margin. Signs are counted likewise. A percentage is null where the mean size is within the margin. Agreement between methods doesn't show that they're right.", "quantities": [{"quantity": "the threshold at 0 K of dissociative attachment, with the electron on what is lost, in eV", "methods_and_checks": ["A threshold is the least energy that an electron has to bring for the parts at rest, with no barrier or resonance calculated, and a negative one means that the step gives out energy. Single points in PySCF, in a triple-zeta basis with diffuse functions (quadruple zeta for CCSD(T)), on ωB97X-D3(BJ) structures, with a shared spin–orbit shift and, unless the value is vertical, zero-point energy. A member may never have been made. Each ion has the lowest form that any start reached. Other isomers weren't searched for, and may lie lower. Thresholds of attachment aren't checked against measurements."], "members": [{"member": "e⁻ + GeF2(OH) → GeF2 + OH⁻", "ωB97M-V": 0.13, "PBE0-D3(BJ)": 0.36, "r²SCAN-D4": 0.44, "B2GP-PLYP-D3(BJ)": 0.19, "CCSD(T)": 0.16}, {"member": "e⁻ + GeF(OH)2 → GeF(OH) + OH⁻", "ωB97M-V": 0.18, "PBE0-D3(BJ)": 0.41, "r²SCAN-D4": 0.48, "B2GP-PLYP-D3(BJ)": 0.24, "CCSD(T)": 0.21}, {"member": "e⁻ + Ge(OH)3 → Ge(OH)2 + OH⁻", "ωB97M-V": 0.29, "PBE0-D3(BJ)": 0.5, "r²SCAN-D4": 0.56, "B2GP-PLYP-D3(BJ)": 0.33, "CCSD(T)": 0.3}], "agreement": {"margin": 0.05, "all methods": {"on_each_member's_sign": {"agree": 3, "disagree": 0}, "on_each_pair's_order": {"agree": 2, "disagree": 0, "too_close_to_tell": 1}}, "PBE0-D3(BJ) against ωB97M-V": {"on_each_member's_sign": {"agree": 3, "disagree": 0}, "on_each_pair's_order": {"agree": 2, "disagree": 0, "too_close_to_tell": 1}, "mean_difference": 0.223, "mean_absolute_difference_as_percent_of_the_mean_size": 111.7, "mean_absolute_difference_in_changes_between_members_as_percent_of_their_mean_size": 12.5}, "r²SCAN-D4 against ωB97M-V": {"on_each_member's_sign": {"agree": 3, "disagree": 0}, "on_each_pair's_order": {"agree": 2, "disagree": 0, "too_close_to_tell": 1}, "mean_difference": 0.293, "mean_absolute_difference_as_percent_of_the_mean_size": 146.7, "mean_absolute_difference_in_changes_between_members_as_percent_of_their_mean_size": 25.0}, "B2GP-PLYP-D3(BJ) against ωB97M-V": {"on_each_member's_sign": {"agree": 3, "disagree": 0}, "on_each_pair's_order": {"agree": 2, "disagree": 0, "too_close_to_tell": 1}, "mean_difference": 0.0533, "mean_absolute_difference_as_percent_of_the_mean_size": 26.7, "mean_absolute_difference_in_changes_between_members_as_percent_of_their_mean_size": 12.5}, "CCSD(T) against ωB97M-V": {"on_each_member's_sign": {"agree": 3, "disagree": 0}, "on_each_pair's_order": {"agree": 2, "disagree": 0, "too_close_to_tell": 1}, "mean_difference": 0.0233, "mean_absolute_difference_as_percent_of_the_mean_size": 11.7, "mean_absolute_difference_in_changes_between_members_as_percent_of_their_mean_size": 12.5}}}, {"quantity": "the threshold at 0 K of dissociative ionisation, in eV", "methods_and_checks": ["A threshold is the least energy that an electron has to bring for the parts at rest, with no barrier or resonance calculated, and a negative one means that the step gives out energy. Single points in PySCF, in a triple-zeta basis with diffuse functions (quadruple zeta for CCSD(T)), on ωB97X-D3(BJ) structures, with a shared spin–orbit shift and, unless the value is vertical, zero-point energy. A member may never have been made. Each ion has the lowest form that any start reached. Other isomers weren't searched for, and may lie lower. The check that follows covers only the members that are marked as within it. On 16 measured thresholds of dissociative ionisation (of halomethanes, three hydrides and three carbonyls), ωB97M-V is off by a mean of 0.25 eV (2.1%), which passes the limit of 3% that was set beforehand, as do its trends."], "members": [{"member": "e⁻ + GeF2(OH) → GeF2⁺ + OH + 2 e⁻", "ωB97M-V": 13.37, "PBE0-D3(BJ)": 13.36, "r²SCAN-D4": 13.42, "B2GP-PLYP-D3(BJ)": 13.44, "CCSD(T)": 13.53}, {"member": "e⁻ + GeF(OH)2 → GeF(OH)⁺ + OH + 2 e⁻", "ωB97M-V": 12.47, "PBE0-D3(BJ)": 12.45, "r²SCAN-D4": 12.49, "B2GP-PLYP-D3(BJ)": 12.54, "CCSD(T)": 12.63}, {"member": "e⁻ + Ge(OH)3 → Ge(OH)2⁺ + OH + 2 e⁻", "ωB97M-V": 11.71, "PBE0-D3(BJ)": 11.66, "r²SCAN-D4": 11.69, "B2GP-PLYP-D3(BJ)": 11.75, "CCSD(T)": 11.86}], "agreement": {"margin": 0.05, "all methods": {"on_each_member's_sign": {"agree": 3, "disagree": 0}, "on_each_pair's_order": {"agree": 3, "disagree": 0}}, "PBE0-D3(BJ) against ωB97M-V": {"on_each_member's_sign": {"agree": 3, "disagree": 0}, "on_each_pair's_order": {"agree": 3, "disagree": 0}, "mean_difference": -0.0267, "mean_absolute_difference_as_percent_of_the_mean_size": 0.2, "mean_absolute_difference_in_changes_between_members_as_percent_of_their_mean_size": 2.4}, "r²SCAN-D4 against ωB97M-V": {"on_each_member's_sign": {"agree": 3, "disagree": 0}, "on_each_pair's_order": {"agree": 3, "disagree": 0}, "mean_difference": 0.0167, "mean_absolute_difference_as_percent_of_the_mean_size": 0.2, "mean_absolute_difference_in_changes_between_members_as_percent_of_their_mean_size": 4.2}, "B2GP-PLYP-D3(BJ) against ωB97M-V": {"on_each_member's_sign": {"agree": 3, "disagree": 0}, "on_each_pair's_order": {"agree": 3, "disagree": 0}, "mean_difference": 0.06, "mean_absolute_difference_as_percent_of_the_mean_size": 0.5, "mean_absolute_difference_in_changes_between_members_as_percent_of_their_mean_size": 1.8}, "CCSD(T) against ωB97M-V": {"on_each_member's_sign": {"agree": 3, "disagree": 0}, "on_each_pair's_order": {"agree": 3, "disagree": 0}, "mean_difference": 0.157, "mean_absolute_difference_as_percent_of_the_mean_size": 1.3, "mean_absolute_difference_in_changes_between_members_as_percent_of_their_mean_size": 0.6}}}, {"quantity": "the threshold at 0 K of dissociative attachment, with the electron on what remains, in eV", "methods_and_checks": ["A threshold is the least energy that an electron has to bring for the parts at rest, with no barrier or resonance calculated, and a negative one means that the step gives out energy. Single points in PySCF, in a triple-zeta basis with diffuse functions (quadruple zeta for CCSD(T)), on ωB97X-D3(BJ) structures, with a shared spin–orbit shift and, unless the value is vertical, zero-point energy. A member may never have been made. Each ion has the lowest form that any start reached. Other isomers weren't searched for, and may lie lower. Thresholds of attachment aren't checked against measurements."], "members": [{"member": "e⁻ + GeF2(OH) → GeF2⁻ + OH", "ωB97M-V": 1.12, "PBE0-D3(BJ)": 1.11, "r²SCAN-D4": 1.19, "B2GP-PLYP-D3(BJ)": 1.21, "CCSD(T)": 1.23}, {"member": "e⁻ + GeF(OH)2 → GeF(OH)⁻ + OH", "ωB97M-V": 1.53, "PBE0-D3(BJ)": 1.53, "r²SCAN-D4": 1.59, "B2GP-PLYP-D3(BJ)": 1.62, "CCSD(T)": 1.63}, {"member": "e⁻ + Ge(OH)3 → Ge(OH)2⁻ + OH", "ωB97M-V": 1.95, "PBE0-D3(BJ)": 1.94, "r²SCAN-D4": 1.99, "B2GP-PLYP-D3(BJ)": 2.03, "CCSD(T)": 2.03}], "agreement": {"margin": 0.05, "all methods": {"on_each_member's_sign": {"agree": 3, "disagree": 0}, "on_each_pair's_order": {"agree": 3, "disagree": 0}}, "PBE0-D3(BJ) against ωB97M-V": {"on_each_member's_sign": {"agree": 3, "disagree": 0}, "on_each_pair's_order": {"agree": 3, "disagree": 0}, "mean_difference": -0.00667, "mean_absolute_difference_as_percent_of_the_mean_size": 0.4, "mean_absolute_difference_in_changes_between_members_as_percent_of_their_mean_size": 1.2}, "r²SCAN-D4 against ωB97M-V": {"on_each_member's_sign": {"agree": 3, "disagree": 0}, "on_each_pair's_order": {"agree": 3, "disagree": 0}, "mean_difference": 0.0567, "mean_absolute_difference_as_percent_of_the_mean_size": 3.7, "mean_absolute_difference_in_changes_between_members_as_percent_of_their_mean_size": 3.6}, "B2GP-PLYP-D3(BJ) against ωB97M-V": {"on_each_member's_sign": {"agree": 3, "disagree": 0}, "on_each_pair's_order": {"agree": 3, "disagree": 0}, "mean_difference": 0.0867, "mean_absolute_difference_as_percent_of_the_mean_size": 5.7, "mean_absolute_difference_in_changes_between_members_as_percent_of_their_mean_size": 1.2}, "CCSD(T) against ωB97M-V": {"on_each_member's_sign": {"agree": 3, "disagree": 0}, "on_each_pair's_order": {"agree": 3, "disagree": 0}, "mean_difference": 0.0967, "mean_absolute_difference_as_percent_of_the_mean_size": 6.3, "mean_absolute_difference_in_changes_between_members_as_percent_of_their_mean_size": 3.6}}}]}